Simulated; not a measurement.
{"formula": "K3Al(PO4)2", "space_group": "C2/m", "property": "refractive index and optical absorption", "method": {"name": "r²SCAN by independent particles, moved to HSE06's gap, without excitons, local fields, phonons or spin–orbit coupling", "program": "dft", "known_error": "In our tests on 54 crystals with direct gaps over 1.2 eV, it missed the refractive index measured below the gap by 3% on average, while Abbe numbers were about a quarter too high, and absorption near the edge was often only half the measured."}, "notes": ["The onsets share the error of HSE06's gap. In our tests on 19 crystals other than halides to which it gave over 6 eV, HSE06 missed the measured gap, mostly an edge of absorption, by 0.65 eV on average, and was usually too narrow.", "The remaining notes are on the crystal's structure and ground state.", "The gap in r²SCAN is typically 20 to 30% too narrow, by our tests."], "values": {"refractive_index_at_long_wavelengths": 1.6, "electronic_permittivity": 2.56, "refractive_index_at_589_nm": 1.61, "refractive_index_at_589_nm_by_polarisation": {"at 21° from c": 1.6, "along b": 1.61, "at 22° from a": 1.62}, "birefringence_at_long_wavelengths": 0.018, "birefringence_at_589_nm": 0.019, "abbe_number": 86, "onset_of_direct_absorption_at_1_per_μm_eV": 8.17, "onset_above_band_gap_eV": 1.14, "onset_of_direct_absorption_at_10_per_μm_eV": 9.02, "direct_absorption_at_589_nm_per_μm": 0, "efficiency_of_an_ideal_solar_cell_0.5_μm_thick_by_direct_absorption_percent": 0.0}, "structure": {"cell": {"a": 8.901, "b": 5.197, "c": 7.739, "beta": 90.73}, "sites": [["K", "2a", 0, 0, 0], ["K", "4i", 0.3107, 0, 0.2296], ["Al", "2c", 0, 0, 0.5], ["P", "4i", 0.3465, 0, 0.6987], ["O", "4i", 0.2025, 0, 0.588], ["O", "4i", 0.3078, 0, 0.89], ["O", "8j", 0.0575, 0.2569, 0.3372]], "relaxed_in": "r²SCAN", "starting_structure": "a guess, made by putting other elements into another crystal's structure, and relaxing or resizing it with learned potentials"}, "ground_state": {"method": "r²SCAN", "program": "dft", "energy_above_hull_meV_per_atom": 2, "magnetic_order": "none"}, "notes_on_the_results": {"notes": ["Every transition is moved up by 1.06 eV, which makes the least direct gap 7.25 eV, as in HSE06. The band gap in HSE06 is 7.03 eV, and without phonons nothing is absorbed between the two.", "The transition across r²SCAN's least direct gap, at Γ, is forbidden or nearly so: its Kane energy 2|p|²/m is under 0.01 eV. The first transition at that point whose mean Kane energy is 1 eV or more lies 1.41 eV higher.", "Direct absorption that is under 1 per μm, but can still matter in a thick piece, begins at the least direct gap of 7.25 eV.", "Some polarisation reaches 1 per μm at 7.90 eV, and at 8.67 eV all of them do, a spread of 0.78 eV. The first polarisation lies at 26° from a and the last at 20° from c, 85° apart.", "Up to 14 eV, the mean ε₂, smoothed by 0.1 eV, has a peak of 3.0 at 11.5 eV.", "The remaining notes are on the crystal's structure and ground state.", "The crystal's relaxation began in space group P2_1/m with 28 atoms in the primitive cell, and ended within 0.03 Å of the higher symmetry of space group C2/m."]}, "run_times": {"this_property": ["HSE06 single point with band energies (14 atoms, 36 k-points, bands at 4 k-points): 16 s on 16 vCPUs (Intel Xeon).", "r²SCAN single point with independent-particle optics (14 atoms, 96 k-points, 48-point k-mesh for the optics, 87 bands, k·p interpolation between the k-points): 44 s on 4 vCPUs (Intel Xeon).", "r²SCAN single point with independent-particle optics (14 atoms, 96 k-points, 1 k-point for the optics, 29 empty bands): 19 s on 4 vCPUs (Intel Xeon).", "Together these used 8.5 vCPU-minutes."]}}